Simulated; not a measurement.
{"series": "Mg on Sn's site in different crystals", "what_changes": "the host, in order of its band gap", "about": "These values are gathered from the members' own records, and the series may have further members that aren't given here. A pair of members is compared in the methods that have both. The methods disagree on it if two put it in opposite orders, each by more than any stated margin, and it's otherwise too close to tell if one is within that margin. Signs are counted likewise. A percentage is null where the mean size is within the margin. Agreement between methods doesn't show that they're right.", "quantities": [{"quantity": "formation energy from the elements at 0 K, with the Fermi level in mid-gap, in eV", "methods_and_checks": ["The guest comes from its element at 0 K, and any atom that it replaces returns to its own, so no compound limits their chemical potentials. The Fermi level is in the middle of HSE06's gap, and each method has its own lowest charge there. The elements have r²SCAN's structures and magnetic orders in each method, but for weak moments and moves worth under 0.05 eV, and any change that r²SCAN found in a larger supercell is added in each. Unless it's noted otherwise, the r²SCAN and rev-vdW-DF2 values are VASP's, shifted by our DFT code's difference from it on single points in r²SCAN. The HSE06 value comes from the same code and supercells as its levels, with no dispersion forces. The rev-vdW-DF2 value comes from single points in VASP on r²SCAN's structures and spins, at each charge within 0.5 eV of the lowest in r²SCAN. HSE06's and rev-vdW-DF2's formation energies haven't been checked against measurements."], "members": [{"member": "SnO (P4/nmm)", "r²SCAN+rVV10": -2.14, "HSE06": -2.27, "rev-vdW-DF2": -1.94}, {"member": "SnO2 (P4_2/mnm)", "note": "In DD-RSH-CAM a state came from a start with a further trapped hole, which r²SCAN wasn't given.", "r²SCAN": 1.99, "rev-vdW-DF2": 1.46}, {"member": "Zn2SnO4 (P4_122)", "note": "The charge in mid-gap is −1 in r²SCAN, −2 in HSE06, −1 in rev-vdW-DF2.", "r²SCAN": 1.21, "HSE06": 1.34, "rev-vdW-DF2": 0.88}], "agreement": {"margin": 0.1, "all methods": {"on_each_member's_sign": {"agree": 3, "disagree": 0}, "on_each_pair's_order": {"agree": 2, "disagree": 0}}, "HSE06 against rev-vdW-DF2": {"on_each_member's_sign": {"agree": 2, "disagree": 0}, "on_each_pair's_order": {"agree": 1, "disagree": 0}, "mean_difference": 0.065, "mean_absolute_difference_as_percent_of_the_mean_size": 28.0, "mean_absolute_difference_in_changes_between_members_as_percent_of_their_mean_size": 28.0}, "r²SCAN against rev-vdW-DF2": {"on_each_member's_sign": {"agree": 2, "disagree": 0}, "on_each_pair's_order": {"agree": 1, "disagree": 0}, "mean_difference": 0.43, "mean_absolute_difference_as_percent_of_the_mean_size": 36.8, "mean_absolute_difference_in_changes_between_members_as_percent_of_their_mean_size": 34.5}}}]}